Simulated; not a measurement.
{"formula": "Cu12Zn3Ge", "space_group": "P4/mmm", "property": "optical response and colour of a metal", "method": {"name": "r²SCAN", "program": "dft", "known_error": "In our tests on 21 metals, its reflectance near 633 nm missed the measured one by 4 percentage points in the median, but by 19 to 28 in copper, TiN and AuAl₂, and in an earlier test by 38 in VN."}, "notes": ["The spectrum is that of independent particles, without local fields or spin–orbit coupling. The free electrons' damping isn't calculated, but taken as 0.1 eV. The transitions between bands are smeared by 0.1 eV, and their lifetimes, which would smooth peaks and dips, are left out.", "A reflectance is a flat surface's at normal incidence, and the colour is that of its mirror reflection in daylight. They and ε are means over polarisations. The film is free-standing and has that mean ε, and the sunlight is AM1.5G. The sphere is far smaller than the wavelength, and a value for a range is a mean over photon energy.", "r²SCAN puts the filled d bands of Cu too high, so any transitions from them begin too low, in a true metal by some tenths of an eV.", "The lowest plasmon is taken as the first energy at which ε₁ rises through zero with an ε₂ under 2, or under 5 if that zero is sharp. The strongest peak of energy loss can lie far higher. Over 8 eV ε₁ often grazes zero, so the plasmon can be many eV wide, and another zero could have counted. Its energy hasn't been tested against measurement."], "structure": {"cell": {"a": 3.654, "c": 14.399}, "sites": [["Cu", "1a", 0, 0, 0], ["Cu", "1b", 0, 0, 0.5], ["Cu", "2g", 0, 0, 0.2487], ["Cu", "4i", 0, 0.5, 0.1241], ["Cu", "4i", 0, 0.5, 0.3736], ["Zn", "1c", 0.5, 0.5, 0], ["Zn", "2h", 0.5, 0.5, 0.2481], ["Ge", "1d", 0.5, 0.5, 0.5]], "relaxed_in": "r²SCAN", "starting_structure": "a calculated one from the Alexandria database"}, "values": {"unscreened_plasma_energy_of_free_electrons_eV": 7.56, "least_unscreened_plasma_energy_over_polarisations_eV": 7.11, "polarisation_of_plasmon_and_onset": "none, as they are those of the mean ε", "lowest_plasmon_eV": 12.91, "interband_onset_eV": null, "reflectance_percent": {"450 nm": 51, "550 nm": 67, "633 nm": 83, "650 nm": 85}, "permittivity_at_633_nm": {"ε1": -15, "ε2": 6.0}, "interband_ε2": {"0.5 eV": 88, "0.75 eV": 33, "1 eV": 15, "1.25 eV": 12, "1.5 eV": 8.2, "2 eV": 5.3, "3 eV": 7.9, "5 eV": 6.2}, "plasmonic_quality_−ε1/ε2_at_633_nm": 2.4, "colour_CIELAB": {"L*": 87, "a*": 3, "b*": 15, "C*": 16}, "sunlight_absorbed_by_an_opaque_piece_percent": 20, "daylight_through_a_10_nm_film_percent": 42, "width_of_hyperbolic_range_eV": 0.0, "absorption_of_a_small_sphere_in_water_um2_per_um3": {"400 to 700 nm": 27, "700 to 1350 nm": 1.4}, "mean_interband_ε2_from_800_to_2500_nm": 25}, "ground_state": {"method": "r²SCAN", "program": "dft", "energy_above_hull_meV_per_atom": 8, "magnetic_order": "none"}, "notes_on_the_results": {"notes": ["The free electrons' plasma energy is 7.56 eV (7.8 across c and 7.1 along c). With the transitions between bands, the lowest plasmon lies at 12.91 eV, where the mean ε₁ rises through zero and ε₂, with the free electrons' part, is 1.6.", "Up to 8 eV, the mean ε₂ of the transitions between bands has a local peak of 9.2 at 3.5 eV. It is already over 1 at 0.3 eV, the lowest energy that is looked at, so no onset is given. A clear window, in which it stays under 1 just above the plasmon, is looked for only where the plasmon lies under 5 eV.", "At 633 nm, depending on the polarisation, it reflects 83% across c and 85% along c, a contrast of 2 points.", "The absorption of a small sphere of it in water has no strong, clear peak between 0.5 and 5 eV, but rises to 82 μm² per μm³ by 5 eV. The sphere's plasmon needs ε₁ near −3.5 and a small ε₂."]}, "run_times": {"this_property": ["r²SCAN single point with independent-particle optics (16 atoms, 288 k-points, 206 bands, k·p interpolation between the k-points): 3.7 min on 4 vCPUs (Intel Xeon)."]}}